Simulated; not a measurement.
{"title": "Selective deposition: HfCp₂Me₂ [bis(cyclopentadienyl)dimethylhafnium] on a layer of the inhibitor SiMe₂(NMe₂)₂ [bis(dimethylamino)dimethylsilane] on bare W(110)", "layer": {"each_molecule_binds_by": "SiMe₂(NMe₂)₂ → SiC₄H₁₂N* + C₂H₆N*", "molecules_in_the_full_cell": 2, "molecules_per_nm2": 1.3, "note": "The layer is taken as given here, whether or not it would form and last at a process's temperature."}, "notation": "A star marks what is bound to the surface, and an inhibitor's group is written as its formula in square brackets.", "series": [{"series": "Selective deposition: HfCp₂Me₂ [bis(cyclopentadienyl)dimethylhafnium] on a layer of SiMe₂(NMe₂)₂ [bis(dimethylamino)dimethylsilane] on each surface", "what_changes": "the surface"}, {"series": "Selective deposition: each precursor on a layer of SiMe₂(NMe₂)₂ [bis(dimethylamino)dimethylsilane] on bare W(110)", "what_changes": "the precursor"}, {"series": "Selective deposition: HfCp₂Me₂ [bis(cyclopentadienyl)dimethylhafnium] on a layer of each inhibitor on bare W(110)", "what_changes": "the inhibitor"}], "method": {"slab": "The slab was cut from the bulk crystal, with 4 atomic layers. The lowest 2 are held at the bulk's places. Its pattern was then repeated in a wider cell. Learned potentials proposed the layer's packing. For this record DFT relaxed all but the 42 held atoms of the slab's 138 (W₈₄Si₂C₁₂H₃₆N₄), in a periodic cell of 12.94 by 12.94 Å at 118° (1.48 nm²) that is 30 Å high. Those atoms and that height are the full layer's.", "dft": "Plane-wave PAW DFT, with a cutoff of 510 eV (around which the plane waves fade out), a 2×2 mesh of k-points shifted from Γ by 0.5 and 0.5 of a step, Gaussian smearing of 0.2 eV and a dipole correction. Each gas is one molecule in a box, at the same cutoff. Structures were converged on r²SCAN+rVV10's own forces, to 0.05 eV/Å, or at worst 0.1, unless a doubt says otherwise, by our optimiser, in which a learned potential only chooses the next point. Each energy is then a single point with a search for lower electronic states, magnetic ones included. The values in optB88-vdW and rev-vdW-DF2 are such single points on r²SCAN+rVV10's structures, and not those methods' own minima or saddles.", "search": "The structures were proposed by the potential PET-MAD (PET-MAD-S 1.6, learned from r²SCAN without spin), with D3(BJ) added. For binding, the whole precursor was dropped on the layer from up to 32 starts, and the lowest were briefly annealed with the layer. A reaction's own start counts as bound too, unless the potential's way in to it has a hump that would hinder it. A lower start behind such a hump is noted, or listed as a reaction if it binds by over 1.8 eV. Each search's energies count from the lowest, in DFT, of a few forms of the layer alone, among them any lower one that it had itself made. These reactions were searched, unless a note says otherwise: the sort that is fastest on the clean face and up to two others, at the roomiest places that the layer leaves, and the likeliest of a few sorts of attack on the inhibitor. For each, the precursor was lowered into the layer from up to 32 starts, held with its bonds half made, and annealed. The lowest structures were climbed to saddles, or scanned along those bonds. Where the top was low, the precursor was also drawn back out by stages, to look for a higher point on its way in. DFT then converged the best path's top and its products, but didn't follow the path between them. A saddle has a negative curvature in DFT along the reacting bonds, and may have soft unstable motions besides. Where none was reached, the top is a structure that springs held, without the springs' energy, which can lie above or below the true saddle. Where the way in has a top too, the values are for the one whose free energy at 500 K is estimated to be higher, and each rate takes whichever is higher by its own method and temperature. A second learned potential also annealed some of the best structures, and its structure is used where DFT found that clearly lower. A lower pose or path, or another reaction altogether, may exist.", "states": "All of these are r²SCAN+rVV10's, unless a key names another method. An atom's number is its place in the cell, and a bonded neighbour is any atom within about 1.3 times the sum of the covalent radii, which at a saddle can be a mere contact. Energies count from the surface before the step, with any arriving gas far away. Atoms' moments are Hirshfeld's. The dipole is the whole cell's, and is positive where its positive end is on top. The room above a site is the mean distance to the inhibitors' nearest heavy atom from points 1.5, 3 and 4.5 Å above it, each counted up to 6 Å. Positions are those of the precursor and the atoms that hold it, with the vacuum along +z.", "rates": "Rates are by transition-state theory, from each named method's energies on r²SCAN+rVV10's structures, with a value for each temperature. The spread is the range of the methods' logarithms. rev-vdW-DF2 and optB88-vdW are close kin, so their agreement shows little. Gases are ideal, with their translation, rigid rotation, symmetry number and spin. Estimated vibrations come from a rule of ours, which turns a gas's rigid motions into soft vibrations and is fitted to calculated ones, so their prefactors are only typical ones. On 919 calculated states, most of them outside that fit, it misses the free energy's thermal part by 12% on average (about 13-fold in a rate at 280 °C), and by far more with bulky ligands, so it's shifted to match a like calculated state where there is one. For a bulky precursor that is bonded or reacting on an insulator's layer, that shift instead comes from fits of ours to how tightly its structure is held, made on about 4,000 calculated states. With each face left out in turn, they miss those states' thermal part by 5% on average (about threefold in a rate at 250 °C). They're less sure in the most crowded states, and at a top that is no saddle. On a conductor's layer the same fits are used, and are less sure, since they were made on insulators. They're corrected there by half of their mean miss on the clean face, for that precursor or else for others. Every site is taken to cover 0.2 nm², to match the calculated one, to ignore its neighbours and to trap each molecule that strikes it while it's empty. Desorption follows from that by detailed balance. “At once” marks a constant over kT/h, about 10¹³ s⁻¹, where this theory fails and no spread is given. A reaction's rate is how fast an unreacted site is converted for good, if that were its only reaction. A product can fall back until its by-product leaves, or until a further step uses it up, which is assumed to take a second. Only the time that a site spends unreacted is counted, so a rate can exceed that step's. The rate includes the wait for a molecule, so it can't exceed the collisions, and methods that all reach that limit may still differ on the barrier. Tunnelling, other conformers and a weakly bound molecule's free gliding are left out, so the spread isn't the whole error. These are single steps on an ideal face, and not rates of growth."}, "known_errors": ["This method's transition states missed our check against measurements: r²SCAN+rVV10 put 18 of 19, mostly of small molecules on silicon and metals, lower against the gas than experiments do, and was off by 0.38 eV on average (76% of their mean size, or 3.7 decades in a rate at 250 °C), and rev-vdW-DF2 by 0.30 eV (59%). A second check judged r²SCAN+rVV10's mean errors by pass marks that we fixed beforehand. Its measurements are mostly of small molecules, and its desorptions mostly of weakly bound ones, near 200 K. The 55 free-energy barriers to desorption from metals were 22% off, mostly too high, which passes, but is no better than guessing one value for all (rev-vdW-DF2 was 30% off, mostly too low, and misses). Without Au and Ag r²SCAN+rVV10's error is 32%, which would miss. The 31 on bare oxides and graphite were 18% off, which passes (rev-vdW-DF2 was 29% off, and misses). The 20 prefactors of desorption were 1.5 decades off, mostly too high, which only just passes, but is no better than guessing one value for all. The 16 free-energy barriers to a first reaction on metals were 26% off, mostly too low, which misses (rev-vdW-DF2 was 26% off, mostly too low, and misses). The 14 free-energy barriers to a layer's decomposition on metals were 51% off, mostly too high, which misses, and is no better than guessing one value for all (rev-vdW-DF2 was 50% off, and misses). The worst was four times too high, in a perfect layer that left its fragments no free site, and 3 more layers gave no value. The 10 chances that a precursor reacts at a collision were 4.2 decades off, too high in 8, which misses, and is no better than guessing one value for all (rev-vdW-DF2 was 4.0 decades off, too high in 8, and misses). About half of those references are our estimates from the dose that saturates a face, whereas the calculation is for its best site. The 12 chances that H₂ or CH₄ reacts at a collision with a metal were 1.6 decades off, too high in 12, which passes (rev-vdW-DF2 was 1.0 decades off, too high in 10, and passes). The 43 full layers' densities were 27% off, which misses. On metals the outcome was right for 42 of 43 molecules that react on heating, and 18 of 27 that leave whole, which misses. Another 5 of its slowest cases hadn't ended. No rate was checked for a precursor of Mo, Ru or Hf, on a native oxide, or for any precursor on a layer.", "The layer is one packing in a small periodic cell, on an ideal slab, and a missing molecule repeats in every cell. A real layer has a range of gaps, and boundaries and dirt, and can spread aside to make room. A co-reactant can also change it, as by hydrolysing a silane's remaining ligands. So these numbers don't say whether a real film grows. No barrier in a layer has been checked against a measurement.", "Forty cases on layers were searched again, from another seed and with twice the effort. In r²SCAN+rVV10, 76 bound states moved by 0.06 eV on average (5% of the binding), and three were lower by 0.2 to 0.9 eV. 126 reactions' tops moved by 0.15 eV (13% of their mean distance from the gas's level): 12 were lower by 0.2 to 1.3 eV, and 14 higher by 0.2 to 1.0. So the fastest rate at 250 °C moved over a hundredfold on 17 of 75 faces. Both searches share their potentials and their rules for sites, and can miss the same path.", "Outside the rates, energies are electronic ones, extrapolated to no smearing, with no zero-point, thermal or entropy terms and no spin–orbit coupling. They hold for this slab and coverage, and the slab's size wasn't varied for this case.", "These are calculated steps on ideal slabs, and no forecast of whether or where a film grows, even where the methods agree. A rule that we built on such steps called 22 of 50 published cases of selective deposition rightly (44%), where always saying “no selectivity” gets 25."], "on_the_full_layer": {"the_layer_alone": {"room_above_the_roomiest_site_Å": 2.9, "work_function_eV": 3.09, "dipole_e_Å": 1.61}, "binding": {"value": {"quantity": "adsorption energy of the whole precursor, which is negative where it binds", "eV": {"r²SCAN+rVV10": -0.75, "optB88-vdW": -0.89, "rev-vdW-DF2": -0.64}, "agreement": "The slab's 3 methods with dispersion agree on the sign, and span 0.25 eV, or 33% of r²SCAN+rVV10's value."}, "held_by": "no bond or hydrogen bond, going by distances", "shortest_distances_Å": {"its H to an inhibitor's H": 2.1}, "height_of_its_Hf_above_the_undisturbed_layer's_highest_heavy_atom_Å": 3.2, "bader_charge_of_the_bound_molecule_e": -0.02}, "reactions": [{"sort": "scission of its Hf–Me bond", "equation": "HfCp₂Me₂ → Hf(C₅H₅)₂Me* + Me*", "outcome": "DFT converged a saddle.", "doubts": ["Some of these results are doubtful; see the notes after them."], "values": [{"quantity": "energy of the saddle, from the layer and the gas apart", "eV": {"r²SCAN+rVV10": 1.51, "optB88-vdW": 1.52, "rev-vdW-DF2": 1.65}, "agreement": "The slab's 3 methods with dispersion agree on the sign, and span 0.14 eV, or 9% of r²SCAN+rVV10's value."}, {"quantity": "barrier, from the bound precursor to the saddle", "eV": {"r²SCAN+rVV10": 2.26, "optB88-vdW": 2.41, "rev-vdW-DF2": 2.29}, "agreement": "The slab's 3 methods with dispersion span 0.15 eV, or 7% of r²SCAN+rVV10's value."}, {"quantity": "reaction energy with all the products on the surface, from the layer and the gas apart", "eV": {"r²SCAN+rVV10": 0.84, "optB88-vdW": 0.81, "rev-vdW-DF2": 0.95}, "agreement": "The slab's 3 methods with dispersion agree on the sign, and span 0.14 eV, or 17% of r²SCAN+rVV10's value."}], "states": [{"state": "the reaction's top", "energy_eV": 1.51, "lengths_Å": {"Hf139–C164": 2.97, "C164–W64": 2.67}, "height_of_its_Hf_above_the_undisturbed_layer's_highest_heavy_atom_Å": 1.6, "bonded_neighbours_Å": {"W64": "C164 2.67, 10 W at 2.67 to 3.22", "Hf139": "11 C at 2.25 to 2.54", "C164": "H165 1.08, H167 1.09, H166 1.11, W64 2.67, W65 2.68"}, "bader_charges_e": {"W64": 0.09, "Hf139": 2.07, "C164": -0.53}, "work_function_eV": 2.36, "dipole_e_Å": 2.21}, {"state": "the products on the surface", "energy_eV": 0.84, "lengths_Å": {"Hf139–C164": 5.1, "C164–W64": 2.31}, "height_of_its_Hf_above_the_undisturbed_layer's_highest_heavy_atom_Å": 2.6, "bonded_neighbours_Å": {"W64": "C164 2.31, 10 W at 2.68 to 3.20", "Hf139": "H89 2.29, 12 C at 2.29 to 2.79", "C164": "H165 1.09, H167 1.10, H166 1.14, W64 2.31, W65 2.39"}, "bader_charges_e": {"W64": 0.24, "Hf139": 1.99, "C164": -0.46}, "moments_muB": {"cell": 0.66, "W64": 0.0, "Hf139": 0.39, "C164": 0.0}, "work_function_eV": 2.77, "dipole_e_Å": 1.87}], "notes_on_the_results": {"doubts": ["Its saddle wasn't followed down to the reactants and the products.", "The search moved inhibitors by up to 2.6 Å across the face, and the energies include that. No barrier to those moves was calculated, so the layer may block more than this shows."]}}, {"sort": "an attack at the N that anchors the inhibitor, with a ligand going to the face's W", "equation": "[C₂H₆N]* + HfCp₂Me₂ → Me* + [C₂H₆N]Hf(C₅H₅)₂Me", "outcome": "DFT converged a saddle. On the way in between the inhibitors, the potential found no hump that lay above both its own top of the reaction and a level 1.1 eV under the gas.", "doubts": ["Some of these results are doubtful; see the notes after them."], "values": [{"quantity": "energy of the saddle, from the layer and the gas apart", "eV": {"r²SCAN+rVV10": 1.36, "optB88-vdW": 1.34, "rev-vdW-DF2": 1.51}, "agreement": "The slab's 3 methods with dispersion agree on the sign, and span 0.17 eV, or 12% of r²SCAN+rVV10's value."}, {"quantity": "barrier, from the bound precursor to the saddle", "eV": {"r²SCAN+rVV10": 2.12, "optB88-vdW": 2.22, "rev-vdW-DF2": 2.14}, "agreement": "The slab's 3 methods with dispersion span 0.10 eV, or 5% of r²SCAN+rVV10's value."}, {"quantity": "reaction energy with all the products on the surface, from the layer and the gas apart", "eV": {"r²SCAN+rVV10": -0.55, "optB88-vdW": -0.62, "rev-vdW-DF2": -0.43}, "agreement": "The slab's 3 methods with dispersion agree on the sign, and span 0.19 eV, or 35% of r²SCAN+rVV10's value."}, {"quantity": "reaction energy with its last product in the gas, from the layer and the gas apart", "eV": {"r²SCAN+rVV10": 0.09, "optB88-vdW": 0.19, "rev-vdW-DF2": 0.1}, "agreement": "The slab's 3 methods with dispersion agree on the sign, and span 0.10 eV, about a value near zero."}], "states": [{"state": "the reaction's top", "energy_eV": 1.36, "lengths_Å": {"Hf139–N131": 2.94, "Hf139–C160": 4.47, "C160–W78": 3.25, "N131–W78": 2.45}, "height_of_its_Hf_above_the_undisturbed_layer's_highest_heavy_atom_Å": 1.8, "bonded_neighbours_Å": {"W78": "N131 2.45, 10 W at 2.69 to 3.27", "N131": "C130 1.42, C132 1.47, W78 2.45", "Hf139": "H133 1.99, 12 C at 2.27 to 2.79", "C160": "H162 1.09, H161 1.09, H163 1.14, W74 2.26, W79 2.37"}, "bader_charges_e": {"W78": 0.24, "N131": -1.15, "Hf139": 2.12, "C160": -0.48}, "work_function_eV": 2.32, "dipole_e_Å": 2.24}, {"state": "the products on the surface", "energy_eV": -0.55, "lengths_Å": {"Hf139–N131": 2.07, "Hf139–C160": 4.91, "C160–W78": 2.46, "N131–W78": 4.72}, "height_of_its_Hf_above_the_undisturbed_layer's_highest_heavy_atom_Å": 2.8, "bonded_neighbours_Å": {"W78": "H162 2.15, C160 2.46, 10 W at 2.69 to 3.15", "N131": "C130 1.45, C132 1.46, Hf139 2.07", "Hf139": "N131 2.07, 11 C at 2.26 to 2.57", "C160": "H161 1.09, H162 1.14, H163 1.14, W74 2.29, W79 2.39, W78 2.46"}, "bader_charges_e": {"W78": 0.1, "N131": -1.23, "Hf139": 2.23, "C160": -0.55}, "work_function_eV": 3.12, "dipole_e_Å": 1.58}, {"state": "the surface without what leaves", "energy_eV": 0.09, "lengths_Å": {"C160–W78": 2.43}, "bonded_neighbours_Å": {"W78": "C160 2.43, 10 W at 2.69 to 3.14", "C160": "H161 1.11, H162 1.13, H163 1.13, W66 2.26, W78 2.43, W82 2.46"}, "bader_charges_e": {"W78": 0.12, "C160": -0.57}, "work_function_eV": 3.18, "dipole_e_Å": 1.53}], "positions_Å": {"the reaction's top": "W74 -5.57 6.02 12.79; W78 -3.00 7.13 12.83; W79 -5.76 8.72 12.68; C130 -2.34 8.74 15.51; N131 -2.55 7.37 15.22; C132 -1.38 6.55 15.57; Hf139 -2.95 7.88 18.09; C140 -5.44 7.95 17.78; C141 -5.21 7.74 19.16; C142 -4.58 8.90 19.67; C143 -4.40 9.81 18.60; C144 -4.94 9.22 17.43; H145 -5.89 7.25 17.10; H146 -5.46 6.85 19.71; H147 -4.29 9.05 20.70; H148 -3.95 10.79 18.66; H149 -4.96 9.68 16.45; C150 -0.85 9.17 18.67; C151 -1.62 9.09 19.84; C152 -1.71 7.72 20.22; C153 -0.93 6.97 19.30; C154 -0.41 7.86 18.35; H155 -0.60 10.08 18.13; H156 -2.09 9.92 20.35; H157 -2.24 7.32 21.07; H158 -0.79 5.90 19.31; H159 0.23 7.61 17.51; C160 -5.71 7.35 14.61; H161 -6.62 7.07 15.13; H162 -4.83 7.09 15.20; H163 -5.68 8.48 14.70; C164 -3.33 5.65 18.26; H165 -3.39 5.37 19.32; H166 -2.55 5.03 17.82; H167 -4.28 5.35 17.81"}, "notes_on_the_results": {"doubts": ["The surface without what leaves was built afresh from the undisturbed layer, which gave a lower form than the search's own. No path to that form was searched."]}}], "not_searched": ["The clean face's reaction HfCp₂Me₂ → C₁₂H₁₅Hf* + H*, by C–H scission wasn't searched here."], "rates": {"celsius": [150, 250, 350], "gas_pressure_Pa": 10, "log10_collisions_with_a_site_per_second": [4.1, 4.1, 4.1], "the_whole_molecule": {"vibrations": "estimated", "entropy_of_adsorption_J_per_mol_K_at_250_C_and_1_bar": -190, "desorption": {"log10_prefactor_per_second_at_250_C": 17.8, "arrhenius_activation_energy_eV_at_250_C": {"r²SCAN+rVV10": 0.64, "rev-vdW-DF2": 0.52, "optB88-vdW": 0.77}, "log10_rate_constant_per_second": {"r²SCAN+rVV10": [10.1, 11.6, 12.6], "rev-vdW-DF2": [11.6, 12.8, "at once"], "optB88-vdW": [8.6, 10.3, 11.5], "spread": [3.0, 2.5, null]}}, "log10_share_of_sites_taken_if_it_did_not_react": {"r²SCAN+rVV10": [-6.0, -7.5, -8.5], "rev-vdW-DF2": [-7.4, -8.7, -9.5], "optB88-vdW": [-4.4, -6.2, -7.5], "spread": [3.0, 2.5, 2.0]}}, "reactions": [{"equation": "HfCp₂Me₂ → Hf(C₅H₅)₂Me* + Me*", "note": "By r²SCAN+rVV10 at 150 °C its product mostly falls back, so its rate rests on the assumed further step, and would be higher if that is quicker.", "vibrations": "estimated", "over_its_transition_state_from_the_bound_molecule": {"log10_prefactor_per_second_at_250_C": 10.6, "log10_rate_constant_per_second": {"r²SCAN+rVV10": [-15.1, -10.2, -6.8], "rev-vdW-DF2": [-15.4, -10.4, -7.0], "optB88-vdW": [-16.8, -11.6, -8.0], "spread": [1.7, 1.4, 1.2]}}, "log10_rate_per_site_per_second_if_it_were_the_only_reaction": {"r²SCAN+rVV10": [-25.2, -23.3, -22.0], "rev-vdW-DF2": [-26.5, -24.4, -22.9], "optB88-vdW": [-24.9, -23.1, -21.8], "spread": [1.6, 1.3, 1.1]}}, {"equation": "[C₂H₆N]* + HfCp₂Me₂ → Me* + [C₂H₆N]Hf(C₅H₅)₂Me, where the inhibitor's group is in square brackets", "vibrations": "estimated", "over_its_transition_state_from_the_bound_molecule": {"log10_prefactor_per_second_at_250_C": 10.4, "arrhenius_activation_energy_eV_at_250_C": {"r²SCAN+rVV10": 1.99, "rev-vdW-DF2": 2.01, "optB88-vdW": 2.09}, "log10_rate_constant_per_second": {"r²SCAN+rVV10": [-13.3, -8.8, -5.7], "rev-vdW-DF2": [-13.6, -9.0, -5.9], "optB88-vdW": [-14.5, -9.8, -6.5], "spread": [1.2, 1.0, 0.8]}}, "log10_reverse_rate_constant_per_second": {"r²SCAN+rVV10": [-10.6, -6.3, -3.3], "rev-vdW-DF2": [-10.9, -6.5, -3.5], "optB88-vdW": [-11.1, -6.7, -3.7], "spread": [0.5, 0.4, 0.4]}, "log10_chance_that_a_colliding_molecule_reacts_before_it_leaves": {"r²SCAN+rVV10": [-23.4, -20.4, -18.3], "rev-vdW-DF2": [-25.2, -21.8, -19.5], "optB88-vdW": [-23.1, -20.1, -18.1], "spread": [2.1, 1.7, 1.4]}, "log10_rate_per_site_per_second_if_it_were_the_only_reaction": {"r²SCAN+rVV10": [-19.3, -16.3, -14.2], "rev-vdW-DF2": [-21.0, -17.7, -15.4], "optB88-vdW": [-19.0, -16.0, -14.0], "spread": [2.0, 1.7, 1.4]}}]}}, "on_the_layer_with_one_molecule_missing": {"the_layer_alone": {"room_above_the_roomiest_site_Å": 4.9, "work_function_eV": 3.68, "dipole_e_Å": 1.12}, "binding": {"value": {"quantity": "adsorption energy of the whole precursor, which is negative where it binds", "eV": {"r²SCAN+rVV10": -1.92, "optB88-vdW": -1.52, "rev-vdW-DF2": -1.59}, "agreement": "The slab's 3 methods with dispersion agree on the sign, and span 0.40 eV, or 21% of r²SCAN+rVV10's value."}, "held_by": "bonding of its C to the face's W", "shortest_distances_Å": {"its C to the face's W": 2.16}, "height_of_its_Hf_above_the_undisturbed_layer's_highest_heavy_atom_Å": 0.7, "bader_charge_of_the_bound_molecule_e": -1.04}, "reactions": [{"sort": "scission of its Hf–Me bond", "equation": "HfCp₂Me₂ → Hf(C₅H₅)₂Me* + Me*", "outcome": "No barrier to the change of bonds was calculated, since in the learned potential this path's top lay over 0.4 eV under the gas, and the precursor didn't stay whole at its start.", "values": [{"quantity": "reaction energy with all the products on the surface, from the layer and the gas apart", "eV": {"r²SCAN+rVV10": -1.47, "optB88-vdW": -0.88, "rev-vdW-DF2": -1.07}, "agreement": "The slab's 3 methods with dispersion agree on the sign, and span 0.59 eV, or 40% of r²SCAN+rVV10's value."}], "states": [{"state": "the products on the surface", "energy_eV": -1.47, "lengths_Å": {"Hf112–C137": 3.63, "Hf112–W84": 3.05, "C137–W84": 2.47}, "height_of_its_Hf_above_the_undisturbed_layer's_highest_heavy_atom_Å": -0.9, "bonded_neighbours_Å": {"W84": "H140 2.12, C137 2.47, 10 W at 2.71 to 3.18, Hf112 3.05", "Hf112": "H136 2.08, 11 C at 2.44 to 2.69, W81 3.00, W84 3.05, W64 3.27, W80 3.54", "C137": "H139 1.12, H138 1.12, H140 1.14, W68 2.24, W67 2.29, W84 2.47"}, "bader_charges_e": {"W84": 0.01, "Hf112": 1.83, "C137": -0.64}, "work_function_eV": 2.99, "dipole_e_Å": 1.69}], "positions_Å": {"the products on the surface": "W64 2.26 3.80 12.78; W67 5.17 -0.55 12.61; W68 5.06 2.22 12.61; W76 -2.67 1.62 12.69; W81 -0.21 2.72 12.74; W84 2.52 1.11 12.74; Hf112 1.17 2.04 15.31; C113 1.89 -0.38 15.90; C114 2.39 0.34 17.00; C115 1.29 0.84 17.72; C116 0.12 0.49 17.04; C117 0.48 -0.28 15.90; H118 2.47 -0.98 15.21; H119 3.44 0.45 17.26; H120 1.33 1.42 18.63; H121 -0.87 0.72 17.39; H122 -0.18 -0.80 15.20; C123 1.07 4.01 17.08; C124 2.36 3.45 17.27; C125 3.06 3.54 16.06; C126 2.24 4.23 15.11; C127 1.02 4.55 15.78; H128 0.29 4.07 17.82; H129 2.73 2.99 18.17; H130 4.06 3.20 15.88; H131 2.73 4.94 14.31; H132 0.19 5.09 15.34; C133 -1.27 2.57 14.73; H134 -2.23 1.97 14.75; H135 -1.57 3.56 15.08; H136 -0.87 2.11 15.70; C137 4.44 0.85 14.28; H138 4.85 -0.10 14.72; H139 4.97 1.69 14.79; H140 3.38 0.92 14.67"}}], "not_searched": ["No further reaction was searched, since in the learned potential the precursor reacts freely with the face itself."], "rates": {"celsius": [150, 250, 350], "gas_pressure_Pa": 10, "log10_collisions_with_a_site_per_second": [4.1, 4.1, 4.1], "the_whole_molecule": {"vibrations": "estimated", "entropy_of_adsorption_J_per_mol_K_at_250_C_and_1_bar": -226, "desorption": {"log10_prefactor_per_second_at_250_C": 19.7, "arrhenius_activation_energy_eV_at_250_C": {"r²SCAN+rVV10": 1.9, "rev-vdW-DF2": 1.57, "optB88-vdW": 1.5}, "log10_rate_constant_per_second": {"r²SCAN+rVV10": [-2.9, 1.4, 4.3], "rev-vdW-DF2": [1.0, 4.6, 7.0], "optB88-vdW": [1.8, 5.3, 7.6], "spread": [4.7, 3.9, 3.3]}}, "log10_share_of_sites_taken_if_it_did_not_react": {"r²SCAN+rVV10": [0.0, 0.0, -0.4], "rev-vdW-DF2": [0.0, -0.6, -2.9], "optB88-vdW": [0.0, -1.2, -3.5], "spread": [0.0, 1.2, 3.1]}}, "reactions": [{"equation": "HfCp₂Me₂ → Hf(C₅H₅)₂Me* + Me*", "note": "No barrier was found on the path to its product. By r²SCAN+rVV10 at 150 °C its product mostly falls back, so its rate rests on the assumed further step, and would be higher if that is quicker, as when its parts move apart on the metal or one of them desorbs.", "vibrations": "estimated", "log10_rate_of_first_reaching_its_product_per_site_per_second": {"r²SCAN+rVV10": [4.1, 4.1, 4.1], "rev-vdW-DF2": [4.1, 4.1, 4.0], "optB88-vdW": [4.1, 4.1, 3.8], "spread": [0.0, 0.0, 0.3]}, "log10_rate_per_site_per_second": {"r²SCAN+rVV10": [-5.5, -4.5, -4.3], "rev-vdW-DF2": [-6.3, -5.9, -7.4], "optB88-vdW": [-7.8, -7.6, -8.9], "spread": [2.3, 3.1, 4.6]}}]}}, "run_times": ["annealing of the layer with the learned potential PET-MAD and D3(BJ), 2 runs (111 to 138 atoms): 245 to 352 s each on 16 vCPUs (AMD EPYC).", "search for the precursor's poses on the layer with the learned potential PET-MAD and D3(BJ), 2 runs (140 to 167 atoms): 579 to 676 s each on 16 vCPUs (AMD EPYC, Intel Xeon).", "search for the precursor's reaction in the layer with the learned potential PET-MAD and D3(BJ), 3 runs (140 to 167 atoms): 1,831 to 2,906 s each on 16 vCPUs (AMD EPYC, Intel Xeon).", "r²SCAN+rVV10 relaxation of a molecule in the DFT code, with the learned potential PET-MAD choosing the steps, 2 runs (29 to 34 atoms): 40 to 192 s each on 16 vCPUs (AMD EPYC, Intel Xeon).", "r²SCAN+rVV10 single point of a molecule in the DFT code, with a search for lower electronic states, 2 runs (29 to 34 atoms): 32 to 72 s each on 16 vCPUs (AMD EPYC, Intel Xeon).", "r²SCAN+rVV10 relaxation, with the learned potential PET-MAD choosing the steps, 13 runs (111 to 167 atoms): 76 to 797 s each on 16 vCPUs (AMD EPYC, Intel Xeon).", "anneals by molecular dynamics, and relaxations with a learned potential, and not DFT, 5 runs (140 to 167 atoms): 61 to 164 s each on one shared H100.", "r²SCAN+rVV10 single point, with a search for lower electronic states, 11 runs (111 to 167 atoms): 872 to 3,039 s each on 16 vCPUs (AMD EPYC, Intel Xeon).", "r²SCAN+rVV10 search for a saddle in the DFT code, with the learned potential PET-MAD choosing the steps, 3 runs (167 atoms): 839 to 2,666 s each on 16 vCPUs (AMD EPYC, Intel Xeon).", "r²SCAN+rVV10 relaxation, with the learned potential PET-MAD choosing the steps (167 atoms): 1,479 s on 32 vCPUs (Intel Xeon).", "r²SCAN+rVV10 single point, with a search for lower electronic states (167 atoms): 550 s on 32 vCPUs (AMD EPYC).", "rev-vdW-DF2 single point, with a search for lower electronic states, 10 runs (111 to 167 atoms): 447 to 1,832 s each on 16 vCPUs (AMD EPYC, Intel Xeon).", "optB88-vdW single point, with a search for lower electronic states, 10 runs (111 to 167 atoms): 451 to 1,800 s each on 16 vCPUs (AMD EPYC, Intel Xeon).", "rev-vdW-DF2 single point of a molecule in the DFT code, with a search for lower electronic states, 2 runs (29 to 34 atoms): 27 to 67 s each on 16 vCPUs (AMD EPYC, Intel Xeon).", "optB88-vdW single point of a molecule in the DFT code, with a search for lower electronic states, 2 runs (29 to 34 atoms): 27 to 31 s each on 16 vCPUs (AMD EPYC).", "rev-vdW-DF2 single point, with a search for lower electronic states (167 atoms): 308 s on 32 vCPUs (AMD EPYC).", "optB88-vdW single point, with a search for lower electronic states (167 atoms): 626 s on 32 vCPUs (Intel Xeon)."]}